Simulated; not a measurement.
{"series": "A free film of rutile (P4₂/mnm) GeO2 with (101) faces, 6 layers of cations thick, in a 2×1 cell, at its crystal's own lattice, with n × (H2O taken up) on each face of the cell", "what_changes": "the number n", "about": "These values are gathered from the members' own records, and the series may have further members that aren't given here. A pair of members is compared in the methods that have both. The methods disagree on it if two put it in opposite orders, each by more than any stated margin, and it's otherwise too close to tell if one is within that margin. Signs are counted likewise. A percentage is null where the mean size is within the margin. Agreement between methods doesn't show that they're right.", "quantities": [{"quantity": "the mean surface energy of its two faces, against free H2O at 0 K, in J/m²", "methods_and_checks": ["Single points, in VASP unless another code is named, on r²SCAN+rVV10 structures that the learned potential PET-MAD searched, at 0 K with static nuclei. One-shot HSE06 is HSE06's energy and levels on r²SCAN+rVV10's orbitals, without self-consistency. r²SCAN+rVV10's adsorption energies of water, with no vibrations, against 10 heats measured on oxides' powders: 39% off on average (our mark is 25%), and 10 are too large in size; the changes between them are 59% off (mark 50%), and 26 of 33 go the right way. This missed our marks. r²SCAN+rVV10's adsorption energies of water and ammonia, with no vibrations, against 6 from thermal desorption off single faces of TiO2 and MgO: 24% off on average (our mark is 25%), and 5 are too large in size; the changes between them are 40% off (mark 50%), and 6 of 6 go the right way. This met our marks. r²SCAN+rVV10's surface energies with water, against 7 measured on powders: 62% off on average (our mark is 25%), and 0 are too large in size; the changes between them are 92% off (mark 50%), and 13 of 17 go the right way. This missed our marks. A search with twice the effort, from another seed, found a lower form, by over 0.02 J/m², in 3 of 34 films with an ending or moved ions that keep their phase. The largest gain was 0.09 J/m², or 8% of their mean surface energy. The records give the forms so found, but a film with no such start may have missed as much."], "members": [{"member": "n = 1", "r²SCAN+rVV10": 1.446, "r²SCAN": 1.235, "PBEsol": 1.089, "LDA": 1.251, "one-shot HSE06": 1.16}, {"member": "n = 2", "r²SCAN+rVV10": 0.703, "r²SCAN": 0.557, "PBEsol": 0.413, "LDA": 0.374, "one-shot HSE06": 0.57}, {"member": "n = 5", "note": "Some of its molecules are on no cation, and its levels depend on how those are turned, so they aren't compared.", "r²SCAN+rVV10": -0.648, "r²SCAN": -0.629, "PBEsol": -0.79, "LDA": -1.313, "one-shot HSE06": -0.431}, {"member": "n = 6", "note": "Some of its molecules are on no cation, and its levels depend on how those are turned, so they aren't compared.", "r²SCAN+rVV10": -0.892, "r²SCAN": -0.841, "PBEsol": -1.015, "LDA": -1.628, "one-shot HSE06": -0.612}], "agreement": {"margin": 0.02, "all methods": {"on_each_member's_sign": {"agree": 4, "disagree": 0}, "on_each_pair's_order": {"agree": 6, "disagree": 0}}, "r²SCAN against r²SCAN+rVV10": {"on_each_member's_sign": {"agree": 4, "disagree": 0}, "on_each_pair's_order": {"agree": 6, "disagree": 0}, "mean_difference": -0.0717, "mean_absolute_difference_as_percent_of_the_mean_size": 11.6, "mean_absolute_difference_in_changes_between_members_as_percent_of_their_mean_size": 11.4}, "PBEsol against r²SCAN+rVV10": {"on_each_member's_sign": {"agree": 4, "disagree": 0}, "on_each_pair's_order": {"agree": 6, "disagree": 0}, "mean_difference": -0.228, "mean_absolute_difference_as_percent_of_the_mean_size": 24.7, "mean_absolute_difference_in_changes_between_members_as_percent_of_their_mean_size": 10.2}, "LDA against r²SCAN+rVV10": {"on_each_member's_sign": {"agree": 4, "disagree": 0}, "on_each_pair's_order": {"agree": 6, "disagree": 0}, "mean_difference": -0.481, "mean_absolute_difference_as_percent_of_the_mean_size": 52.2, "mean_absolute_difference_in_changes_between_members_as_percent_of_their_mean_size": 23.4}, "one-shot HSE06 against r²SCAN+rVV10": {"on_each_member's_sign": {"agree": 4, "disagree": 0}, "on_each_pair's_order": {"agree": 6, "disagree": 0}, "mean_difference": 0.0195, "mean_absolute_difference_as_percent_of_the_mean_size": 24.8, "mean_absolute_difference_in_changes_between_members_as_percent_of_their_mean_size": 24.5}}}, {"quantity": "the film's energy over the compound's usual crystal, against free H2O at 0 K, in meV per cation", "methods_and_checks": ["Single points, in VASP unless another code is named, on r²SCAN+rVV10 structures that the learned potential PET-MAD searched, at 0 K with static nuclei. One-shot HSE06 is HSE06's energy and levels on r²SCAN+rVV10's orbitals, without self-consistency. r²SCAN+rVV10's adsorption energies of water, with no vibrations, against 10 heats measured on oxides' powders: 39% off on average (our mark is 25%), and 10 are too large in size; the changes between them are 59% off (mark 50%), and 26 of 33 go the right way. This missed our marks. r²SCAN+rVV10's adsorption energies of water and ammonia, with no vibrations, against 6 from thermal desorption off single faces of TiO2 and MgO: 24% off on average (our mark is 25%), and 5 are too large in size; the changes between them are 40% off (mark 50%), and 6 of 6 go the right way. This met our marks. r²SCAN+rVV10's surface energies with water, against 7 measured on powders: 62% off on average (our mark is 25%), and 0 are too large in size; the changes between them are 92% off (mark 50%), and 13 of 17 go the right way. This missed our marks. A search with twice the effort, from another seed, found a lower form, by over 0.02 J/m², in 3 of 34 films with an ending or moved ions that keep their phase. The largest gain was 0.09 J/m², or 8% of their mean surface energy. The records give the forms so found, but a film with no such start may have missed as much."], "members": [{"member": "n = 1", "r²SCAN+rVV10": 348.3, "r²SCAN": 297.5, "PBEsol": 262.3, "LDA": 301.4, "one-shot HSE06": 279.5}, {"member": "n = 2", "r²SCAN+rVV10": 169.4, "r²SCAN": 134.3, "PBEsol": 99.5, "LDA": 90.1, "one-shot HSE06": 137.4}, {"member": "n = 5", "note": "Some of its molecules are on no cation, and its levels depend on how those are turned, so they aren't compared.", "r²SCAN+rVV10": -156.2, "r²SCAN": -151.6, "PBEsol": -190.3, "LDA": -316.4, "one-shot HSE06": -103.7}, {"member": "n = 6", "note": "Some of its molecules are on no cation, and its levels depend on how those are turned, so they aren't compared.", "r²SCAN+rVV10": -214.9, "r²SCAN": -202.5, "PBEsol": -244.6, "LDA": -392.3, "one-shot HSE06": -147.4}], "agreement": {"margin": 3.0, "all methods": {"on_each_member's_sign": {"agree": 4, "disagree": 0}, "on_each_pair's_order": {"agree": 6, "disagree": 0}}, "r²SCAN against r²SCAN+rVV10": {"on_each_member's_sign": {"agree": 4, "disagree": 0}, "on_each_pair's_order": {"agree": 6, "disagree": 0}, "mean_difference": -17.2, "mean_absolute_difference_as_percent_of_the_mean_size": 11.6, "mean_absolute_difference_in_changes_between_members_as_percent_of_their_mean_size": 11.4}, "PBEsol against r²SCAN+rVV10": {"on_each_member's_sign": {"agree": 4, "disagree": 0}, "on_each_pair's_order": {"agree": 6, "disagree": 0}, "mean_difference": -54.9, "mean_absolute_difference_as_percent_of_the_mean_size": 24.7, "mean_absolute_difference_in_changes_between_members_as_percent_of_their_mean_size": 10.2}, "LDA against r²SCAN+rVV10": {"on_each_member's_sign": {"agree": 4, "disagree": 0}, "on_each_pair's_order": {"agree": 6, "disagree": 0}, "mean_difference": -116.0, "mean_absolute_difference_as_percent_of_the_mean_size": 52.2, "mean_absolute_difference_in_changes_between_members_as_percent_of_their_mean_size": 23.4}, "one-shot HSE06 against r²SCAN+rVV10": {"on_each_member's_sign": {"agree": 4, "disagree": 0}, "on_each_pair's_order": {"agree": 6, "disagree": 0}, "mean_difference": 4.8, "mean_absolute_difference_as_percent_of_the_mean_size": 24.8, "mean_absolute_difference_in_changes_between_members_as_percent_of_their_mean_size": 24.5}}}, {"quantity": "the film's gap, in eV", "methods_and_checks": ["Single points, in VASP unless another code is named, on r²SCAN+rVV10 structures that the learned potential PET-MAD searched, at 0 K with static nuclei. One-shot HSE06 is HSE06's energy and levels on r²SCAN+rVV10's orbitals, without self-consistency. The crystals' ionisation energies in HSE06, one-shot or self-consistent, against 9 from photoemission on oxides and GaN: 7% off on average (our mark is 10%), and 3 are too large in size; the changes between them are 71% off (mark 50%), and 24 of 27 go the right way. This missed our marks. A search with twice the effort, from another seed, found a lower form, by over 0.02 J/m², in 3 of 34 films with an ending or moved ions that keep their phase. The largest gain was 0.09 J/m², or 8% of their mean surface energy. The records give the forms so found, but a film with no such start may have missed as much. With hydrogen on the faces, the levels depend on which of several nearly tied arrangements is lowest. In 33 of our first 94 watered films with several forms, those within 0.1 eV of each other differed by over 0.5 eV in the vacuum's step, and by up to 1.9 eV, or 30% of an ionisation energy. One-shot gaps are wider than self-consistent ones by 10% in TiO2, 32% in CeO2, and within 5% of them in our other compounds that had both."], "members": [{"member": "n = 1", "r²SCAN+rVV10": 2.14, "one-shot HSE06": 3.35}, {"member": "n = 2", "r²SCAN+rVV10": 2.43, "one-shot HSE06": 3.64}, {"member": "n = 5", "note": "Some of its molecules are on no cation, and its levels depend on how those are turned, so they aren't compared."}, {"member": "n = 6", "note": "Some of its molecules are on no cation, and its levels depend on how those are turned, so they aren't compared."}], "agreement": {"margin": 0.05, "one-shot HSE06 against r²SCAN+rVV10": {"on_each_member's_sign": {"agree": 2, "disagree": 0}, "on_each_pair's_order": {"agree": 1, "disagree": 0}, "mean_difference": 1.21, "mean_absolute_difference_as_percent_of_the_mean_size": 53.0, "mean_absolute_difference_in_changes_between_members_as_percent_of_their_mean_size": 0.0}}}, {"quantity": "the crystal's ionisation energy through the film's faces, as their mean, in eV", "methods_and_checks": ["Single points, in VASP unless another code is named, on r²SCAN+rVV10 structures that the learned potential PET-MAD searched, at 0 K with static nuclei. One-shot HSE06 is HSE06's energy and levels on r²SCAN+rVV10's orbitals, without self-consistency. The crystals' ionisation energies in HSE06, one-shot or self-consistent, against 9 from photoemission on oxides and GaN: 7% off on average (our mark is 10%), and 3 are too large in size; the changes between them are 71% off (mark 50%), and 24 of 27 go the right way. This missed our marks. A search with twice the effort, from another seed, found a lower form, by over 0.02 J/m², in 3 of 34 films with an ending or moved ions that keep their phase. The largest gain was 0.09 J/m², or 8% of their mean surface energy. The records give the forms so found, but a film with no such start may have missed as much. With hydrogen on the faces, the levels depend on which of several nearly tied arrangements is lowest. In 33 of our first 94 watered films with several forms, those within 0.1 eV of each other differed by over 0.5 eV in the vacuum's step, and by up to 1.9 eV, or 30% of an ionisation energy. One-shot gaps are wider than self-consistent ones by 10% in TiO2, 32% in CeO2, and within 5% of them in our other compounds that had both."], "members": [{"member": "n = 1", "r²SCAN+rVV10": 7.86, "one-shot HSE06": 8.75}, {"member": "n = 2", "r²SCAN+rVV10": 7.12, "one-shot HSE06": 8.01}, {"member": "n = 5", "note": "Some of its molecules are on no cation, and its levels depend on how those are turned, so they aren't compared."}, {"member": "n = 6", "note": "Some of its molecules are on no cation, and its levels depend on how those are turned, so they aren't compared."}], "agreement": {"margin": 0.05, "one-shot HSE06 against r²SCAN+rVV10": {"on_each_member's_sign": {"agree": 2, "disagree": 0}, "on_each_pair's_order": {"agree": 1, "disagree": 0}, "mean_difference": 0.89, "mean_absolute_difference_as_percent_of_the_mean_size": 11.9, "mean_absolute_difference_in_changes_between_members_as_percent_of_their_mean_size": 0.0}}}, {"quantity": "the energy of the change from the bare film, against free H2O at 0 K, in eV for each (H2O taken up)", "methods_and_checks": ["Single points, in VASP unless another code is named, on r²SCAN+rVV10 structures that the learned potential PET-MAD searched, at 0 K with static nuclei. One-shot HSE06 is HSE06's energy and levels on r²SCAN+rVV10's orbitals, without self-consistency. r²SCAN+rVV10's adsorption energies of water, with no vibrations, against 10 heats measured on oxides' powders: 39% off on average (our mark is 25%), and 10 are too large in size; the changes between them are 59% off (mark 50%), and 26 of 33 go the right way. This missed our marks. r²SCAN+rVV10's adsorption energies of water and ammonia, with no vibrations, against 6 from thermal desorption off single faces of TiO2 and MgO: 24% off on average (our mark is 25%), and 5 are too large in size; the changes between them are 40% off (mark 50%), and 6 of 6 go the right way. This met our marks. r²SCAN+rVV10's surface energies with water, against 7 measured on powders: 62% off on average (our mark is 25%), and 0 are too large in size; the changes between them are 92% off (mark 50%), and 13 of 17 go the right way. This missed our marks. A search with twice the effort, from another seed, found a lower form, by over 0.02 J/m², in 3 of 34 films with an ending or moved ions that keep their phase. The largest gain was 0.09 J/m², or 8% of their mean surface energy. The records give the forms so found, but a film with no such start may have missed as much."], "members": [{"member": "n = 1", "r²SCAN+rVV10": -1.789, "r²SCAN": -1.609, "PBEsol": -1.5, "LDA": -2.004, "one-shot HSE06": -1.279}, {"member": "n = 2", "r²SCAN+rVV10": -1.968, "r²SCAN": -1.784, "PBEsol": -1.727, "LDA": -2.27, "one-shot HSE06": -1.492}, {"member": "n = 5", "note": "Some of its molecules are on no cation, and its levels depend on how those are turned, so they aren't compared.", "r²SCAN+rVV10": -1.569, "r²SCAN": -1.4, "PBEsol": -1.386, "LDA": -1.884, "one-shot HSE06": -1.175}, {"member": "n = 6", "note": "Some of its molecules are on no cation, and its levels depend on how those are turned, so they aren't compared.", "r²SCAN+rVV10": -1.425, "r²SCAN": -1.268, "PBEsol": -1.264, "LDA": -1.721, "one-shot HSE06": -1.067}], "agreement": {"margin": 0.03, "all methods": {"on_each_member's_sign": {"agree": 4, "disagree": 0}, "on_each_pair's_order": {"agree": 6, "disagree": 0}}, "r²SCAN against r²SCAN+rVV10": {"on_each_member's_sign": {"agree": 4, "disagree": 0}, "on_each_pair's_order": {"agree": 6, "disagree": 0}, "mean_difference": 0.172, "mean_absolute_difference_as_percent_of_the_mean_size": 10.2, "mean_absolute_difference_in_changes_between_members_as_percent_of_their_mean_size": 5.0}, "PBEsol against r²SCAN+rVV10": {"on_each_member's_sign": {"agree": 4, "disagree": 0}, "on_each_pair's_order": {"agree": 6, "disagree": 0}, "mean_difference": 0.218, "mean_absolute_difference_as_percent_of_the_mean_size": 12.9, "mean_absolute_difference_in_changes_between_members_as_percent_of_their_mean_size": 23.9}, "LDA against r²SCAN+rVV10": {"on_each_member's_sign": {"agree": 4, "disagree": 0}, "on_each_pair's_order": {"agree": 6, "disagree": 0}, "mean_difference": -0.282, "mean_absolute_difference_as_percent_of_the_mean_size": 16.7, "mean_absolute_difference_in_changes_between_members_as_percent_of_their_mean_size": 16.5}, "one-shot HSE06 against r²SCAN+rVV10": {"on_each_member's_sign": {"agree": 4, "disagree": 0}, "on_each_pair's_order": {"agree": 6, "disagree": 0}, "mean_difference": 0.434, "mean_absolute_difference_as_percent_of_the_mean_size": 25.7, "mean_absolute_difference_in_changes_between_members_as_percent_of_their_mean_size": 29.1}}}, {"quantity": "the mean surface stress, in N/m", "methods_and_checks": ["Single points, in VASP unless another code is named, on r²SCAN+rVV10 structures that the learned potential PET-MAD searched, at 0 K with static nuclei. One-shot HSE06 is HSE06's energy and levels on r²SCAN+rVV10's orbitals, without self-consistency. It hasn't been checked against measurements. A search with twice the effort, from another seed, found a lower form, by over 0.02 J/m², in 3 of 34 films with an ending or moved ions that keep their phase. The largest gain was 0.09 J/m², or 8% of their mean surface energy. The records give the forms so found, but a film with no such start may have missed as much."], "members": [{"member": "n = 1", "r²SCAN+rVV10": 1.76}, {"member": "n = 2", "r²SCAN+rVV10": 1.32}, {"member": "n = 5", "note": "Some of its molecules are on no cation, and its levels depend on how those are turned, so they aren't compared.", "r²SCAN+rVV10": -2.0}, {"member": "n = 6", "note": "Some of its molecules are on no cation, and its levels depend on how those are turned, so they aren't compared.", "r²SCAN+rVV10": -1.98}]}]}